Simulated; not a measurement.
{"formula": "TiNbO4", "space_group": "P-1", "property": "relaxed structure and formation energy", "method": {"name": "r²SCAN+U (U = 1.4 eV on Ti)", "program": "dft", "known_error": "On oxides and halides with a U in our tests, it missed measured formation enthalpies by 0.03 eV per atom and volumes by 1% on average. Its competing phases and elements may have used any of our builds. Put on one zero, their energies agreed within 0.13 meV per atom in nine of ten, but about one magnetic run in fifty ended in another state."}, "notes": ["A learned potential took the relaxation's first steps, and DFT finished it. No distortion of lower symmetry was looked for, except any that an order of spins or orbitals brings, so the crystal may be unstable against one.", "The hull is built from a list of measured and predicted phases of these elements, in the same method. Most of those were relaxed by a learned potential and then loosely by DFT, which in a few left the potential's cell as it was.", "The energies of the metals with a U, and of O₂, F₂ and Cl₂, each have a shift that is fitted to measured formation enthalpies.", "A label such as O1 counts that element's sites, in the structure's order.", "The formation energy is relative to Ti's fitted energy, bcc Nb and O₂'s fitted energy.", "Its gap is called direct or indirect in the zone of the magnetic cell, which is twice as large as the crystal's primitive cell and folds its bands.", "In our tests on six oxides and oxyhalides of Ti or V with one d electron, the gap in r²SCAN with a U was 0.1 to 0.7 eV too narrow in three, but about 0.8 too wide in the three whose measured gaps are only 0.1 to 0.2 eV.", "r²SCAN+U can choose the wrong magnetic order, or give one to a crystal that really has none.", "A U can give moments to a compound with one d electron that really has none, as it does the metal SrVO₃, and VO₂, whose ions really pair.", "With a U, an order of the d orbitals can distort a crystal far more than it really does."], "caution": "Some of these results are doubtful; see the notes after them.", "values": {"formation_energy_eV_per_atom": -3.119, "energy_above_hull_meV_per_atom": 0, "band_gap_eV": 1.1, "gap_is_direct": false, "least_direct_gap_eV": 1.17, "density_g_per_cm3": 5.02, "volume_Å3_per_atom": 11.29, "magnetic_order": "antiferromagnetic", "kind_of_order_is_decided_in_this_method": true, "net_moment_μB_per_formula_unit": 0.0, "dimensions_of_bonding": 3, "is_polar": false, "nearest_neighbours_Å": {"Nb–O": 1.87, "Ti–O": 1.95}, "neighbours": {"Ti": "6 O at 1.95 to 2.12 Å [TiO₆ octahedron, angles 81 to 104°]", "Nb": "6 O at 1.87 to 2.18 Å [NbO₆ octahedron, uneven bonds, angles 76 to 106°]", "O1": "1 Nb at 1.90 Å and 2 Ti at 2.07 and 2.09 Å", "O2": "1 Nb at 1.87 Å and 2 Ti at 2.07 and 2.12 Å", "O3": "1 Ti at 1.95 Å and 2 Nb at 2.03 and 2.15 Å", "O4": "2 Nb at 1.94 and 2.18 Å and 1 Ti at 2.07 Å"}, "shortest_distances_of_other_pairs_Å": {"Ti–Ti": 3.12, "Nb–Nb": 3.22, "Ti–Nb": 3.54}, "lowest_mixture_of_other_formulas": [{"formula": "Ti15NbO32", "space_group": "P-4m2", "share_of_atoms": 0.533, "formation_energy_eV_per_atom": -3.277, "structure_is_from": "the Materials Project"}, {"formula": "NbO2", "space_group": "I4_1/a", "share_of_atoms": 0.467, "formation_energy_eV_per_atom": -2.891, "structure_is_from": "the Materials Project"}], "energy_above_that_mixture_meV_per_atom": -22}, "structure": {"cell": {"a": 4.728, "b": 5.08, "c": 5.64, "alpha": 90.3, "beta": 91.18, "gamma": 90.65}, "sites": [["Ti", "2i", 0.0054, 0.2543, 0.1648], ["Nb", "2i", 0.4938, 0.2461, 0.6804], ["O", "2i", 0.228, 0.9049, 0.1162], ["O", "2i", 0.2383, 0.4125, 0.88], ["O", "2i", 0.2772, 0.4227, 0.3838], ["O", "2i", 0.2809, 0.9257, 0.6139]], "relaxed_in": "r²SCAN+U (U = 1.4 eV on Ti)", "before_relaxation": {"source": "a calculated one from the Alexandria database", "space_group": "P2/c", "cell": {"a": 4.722, "b": 5.672, "c": 5.107, "beta": 90.29}, "sites": [["Ti", "2e", 0, 0.1548, 0.25], ["Nb", "2f", 0.5, 0.6637, 0.25], ["O", "4g", 0.2239, 0.1253, 0.9196], ["O", "4g", 0.2685, 0.3707, 0.4073]]}}, "notes_on_the_results": {"notes": ["The crystal's relaxation began in space group P2/c with 12 atoms in the primitive cell, and didn't keep that symmetry.", "Through its 6 O, Ti shares edges with 2 Ti, and corners with 8 Nb. Through its 6 O, Nb shares edges with 2 Nb, and corners with 8 Ti.", "Another structure of this formula, one from Alexandria in space group C2/m, lies 10 meV per atom above the crystal.", "Occupations of the d shells' natural orbitals, out of 1 for each spin, with U = 1.4 eV on Ti: Ti, majority 0.95, 0.24, 0.19, 0.11, 0.10 and minority 0.21, 0.18, 0.10, 0.09, 0.07.", "The electrons with a U may settle in several states, and this is the lowest that a search found in this cell. The orbitals with a U have less symmetry than the starting structure, and the atoms were free to follow."]}, "run_times": {"relaxation_and_ground_state": ["The learned potential PET-MAD, first guess at the structure, which DFT may not use (12 atoms): 11 s on 4 vCPUs (AMD EPYC).", "r²SCAN+U single point, 5 runs (12 atoms): from 15 s to 31 s (both of those: 72 k-points, spin-polarised) on 4 vCPUs (AMD EPYC), summing to 1.8 min.", "r²SCAN+U single point, 22 runs (spin-polarised): from 6 s (24 atoms, 24 k-points, light settings) to 42 s (24 atoms, 160 k-points) on 16 vCPUs (AMD EPYC), summing to 7.0 min.", "r²SCAN+U search for the lowest filling of the orbitals, 3 runs (spin-polarised, light settings): from 17 s (24 atoms, 12 k-points) to 3.0 min (12 atoms, 24 k-points) on 4 vCPUs (AMD EPYC), summing to 5.8 min.", "r²SCAN+U relaxation, with its SCF unconverged (12 atoms, 300 k-points, spin-polarised, 13 steps): 9.5 min on 16 vCPUs (AMD EPYC).", "r²SCAN+U relaxation (12 atoms, 300 k-points, spin-polarised, 12 steps): 19 min on 16 vCPUs (AMD EPYC).", "r²SCAN+U relaxation, 5 runs (spin-polarised): from 19 s (12 atoms, 144 k-points, 4 steps) to 87 s (12 atoms, 144 k-points, 19 steps) on 16 vCPUs (AMD EPYC), summing to 3.1 min.", "r²SCAN+U single point with band energies, 4 runs (24 atoms, 160 k-points, spin-polarised): from 27 s (bands at 15 k-points) to 46 s (bands at 132 k-points) on 16 vCPUs (AMD EPYC), summing to 2.3 min.", "Together these used 11 vCPU-hours."]}}